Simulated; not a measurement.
{"formula": "Rb4Al2S5", "space_group": "Pna2_1", "property": "relaxed structure and formation energy", "method": {"name": "r²SCAN+rVV10", "program": "dft"}, "notes": ["A learned potential took the relaxation's first steps, and DFT finished it. No distortion of lower symmetry was looked for, except any that an order of spins or orbitals brings, so the crystal may be unstable against one.", "The hull is built from a list of measured and predicted phases of these elements, in the same method. Most of those were relaxed by a learned potential and then loosely by DFT, which in a few left the potential's cell as it was.", "A label such as Rb1 counts that element's sites, in the structure's order.", "The formation energy is relative to bcc Rb, fcc Al and orthorhombic S₈.", "The gap in r²SCAN+rVV10 is typically 20 to 30% too narrow, by our tests."], "values": {"formation_energy_eV_per_atom": -1.512, "energy_above_hull_meV_per_atom": 0, "cohesive_energy_eV_per_atom": 3.89, "band_gap_eV": 3.72, "gap_is_direct": false, "least_direct_gap_eV": 3.76, "density_g_per_cm3": 2.94, "volume_Å3_per_atom": 28.57, "magnetic_order": "none", "dimensions_of_bonding": 3, "is_polar": true, "nearest_neighbours_Å": {"Al–S": 2.2, "Rb–S": 3.15}, "neighbours": {"Rb1": "6 S at 3.26 to 3.58 Å", "Rb2": "6 S at 3.24 to 3.72 Å and 1 Rb at 3.69 Å [1 more S at 4.21 Å]", "Rb3": "6 S at 3.15 to 3.35 Å", "Rb4": "6 S at 3.31 to 3.63 Å [1 more S at 4.22 Å]", "Al1 and Al2": "4 S at 2.20 to 2.33 Å [AlS₄ tetrahedron, angles 98 to 116°]", "S1 and S5": "1 Al at 2.20 to 2.21 Å and 6 Rb at 3.15 to 3.72 Å", "S2 and S4": "2 Al at 2.26 to 2.33 Å (82 to 83° apart) and 4 Rb at 3.22 to 3.63 Å", "S3": "2 Al at 2.26 and 2.28 Å (112° apart) and 4 Rb at 3.30 to 3.37 Å"}, "shortest_distances_of_other_pairs_Å": {"Al–Al": 3.01, "Rb–Al": 3.8}, "lowest_mixture_of_other_formulas": [{"formula": "Rb3AlS3", "space_group": "C2/m", "share_of_atoms": 0.636, "formation_energy_eV_per_atom": -1.49, "structure_is_by_analogy": true}, {"formula": "RbAlS2", "space_group": "C2/c", "share_of_atoms": 0.364, "formation_energy_eV_per_atom": -1.541, "structure_is_from": "Alexandria"}], "energy_above_that_mixture_meV_per_atom": -3}, "structure": {"cell": {"a": 11.454, "b": 11.455, "c": 9.58}, "sites": [["Rb", "4a", 0.0177, 0.1087, 0], ["Rb", "4a", 0.0533, 0.5779, 0.4778], ["Rb", "4a", 0.2428, 0.3895, 0.739], ["Rb", "4a", 0.2462, 0.0751, 0.6318], ["Al", "4a", 0.0403, 0.7809, 0.9467], ["Al", "4a", 0.2502, 0.7368, 0.7646], ["S", "4a", 0.0081, 0.7467, 0.1702], ["S", "4a", 0.0887, 0.6245, 0.8143], ["S", "4a", 0.102, 0.1177, 0.3364], ["S", "4a", 0.2088, 0.8894, 0.908], ["S", "4a", 0.2366, 0.2869, 0.0437]], "relaxed_in": "r²SCAN+rVV10", "before_relaxation": {"source": "a calculated one from the Materials Project", "space_group": "Pna2_1", "cell": {"a": 11.649, "b": 11.688, "c": 9.72}, "sites": [["Rb", "4a", 0.019, 0.1089, 0], ["Rb", "4a", 0.0532, 0.5767, 0.4786], ["Rb", "4a", 0.2438, 0.3888, 0.7394], ["Rb", "4a", 0.246, 0.0739, 0.6309], ["Al", "4a", 0.0404, 0.78, 0.9455], ["Al", "4a", 0.2498, 0.7369, 0.7655], ["S", "4a", 0.0084, 0.7456, 0.1679], ["S", "4a", 0.0904, 0.6253, 0.8144], ["S", "4a", 0.1023, 0.1202, 0.337], ["S", "4a", 0.2068, 0.8876, 0.9072], ["S", "4a", 0.2372, 0.2859, 0.0448]]}}, "notes_on_the_results": {"notes": ["Through its 4 S, each Al shares an edge with 1 Al, and a corner with 1 Al (Al–S–Al 112°). That count leaves out Rb.", "Another structure of this formula, one built by analogy with a form of Rb₄In₂S₅, in space group P-1, lies 4 meV per atom above the crystal, which counts as a tie, and has nearly the same volume.", "The relaxed crystal is itself among the listed phases, one from the Materials Project, and the Materials Project or the COD lists a sample in its space group.", "No moments survive from a start with parallel spins.", "The band gap is indirect, from the zone-boundary point k = (0, 0.5, 0.5) to Γ. The least direct gap lies at Γ. Here k is in the reciprocal axes of the conventional cell."], "on_the_method": {"known_error": "On compounds with a large volume per atom in our tests, it missed measured formation enthalpies by 0.06 eV per atom and volumes by 1.7% on average. Its competing phases and elements may have used any of our builds. Put on one zero, their energies agreed within 0.13 meV per atom in nine of ten, but about one magnetic run in fifty ended in another state."}}, "run_times": {"relaxation_and_ground_state": ["The learned potential PET-MAD, first guess at the structure, which DFT may not use (44 atoms): 13 s on 4 vCPUs (Intel Xeon).", "r²SCAN+rVV10 single point, 2 runs (44 atoms): 23 s (8 k-points, spin-polarised) and 25 s (36 k-points) on 16 vCPUs (AMD EPYC).", "r²SCAN+rVV10 relaxation (44 atoms, 8 k-points, 5 steps): 23 s on 16 vCPUs (AMD EPYC).", "r²SCAN+rVV10 single point with band energies, 2 runs (44 atoms, 8 k-points): 37 s (bands at 18 k-points) and 80 s (bands at 47 k-points) on 16 vCPUs (AMD EPYC).", "Together these used 51 vCPU-minutes."]}}